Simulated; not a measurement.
{"material": "amorphous In₇₀Ge₂₅Sn₅ oxide", "family": "amorphous oxide semiconductors", "design": {"base": "In", "second": "Ge", "second_percent": 25, "third": "Sn", "third_percent": 5, "fourth": null, "fourth_percent": 0}, "nominal_atomic_percent": {"Ge": 9.43, "In": 26.42, "O": 62.26, "Sn": 1.89}, "method": "One cell of this glass, which learned potentials quenched from the melt and DFT then relaxed. One cell's values scatter about the glass's. Springs kept the hot anions from pairing. So fast a quench leaves more disorder than a real glass has, and the composition may really crystallise or unmix. VASP then calculated the cells in r²SCAN+rVV10 at one k-point, without spin. A cell counts as relaxed if no force is over 0.15 eV/Å. A learned potential proposes how the ions follow a strain or a field, and directions in which it slides are pinned. That can leave one cell's modulus a fifth too high. The moduli are Voigt's averages, an upper bound. Neighbours are counted within 1.32 times the cation's usual distance to its three nearest anions, and their means are over the cations. The mean bond length averages each kind of bond's median. The formation energy is from the elements' crystals and molecules, whose runs had their own cutoff and k-meshes, with no correction. The electrons' responses are plain r²SCAN's. ε∞ is from our DFT code, by perturbation theory on a 3×3×3 mesh, with the cells as VASP had relaxed them. The ions' part of κ is VASP's, with Born charges from a finite field at one k-point. The spectrum is VASP's, of independent electrons on a 3×3×3 mesh, with the empty bands raised by HSE06's shift. Tauc's line is fitted where α is 30,000 to 200,000 per cm, and no gap is given where it ends well below the cells' lowest transitions. The index is at 633 nm, from our DFT code's ε∞, with that spectrum's dispersion.", "check_against_measurements": {"summary": "Against measurements on dense films and bulk glasses of oxides and oxynitrides, this method's mean error, and its root-mean-square error in a change, were: density 1% low and 5% (45 cases); Young's modulus 18% low and 21% (29 cases); index 1% high and 3% (34 cases); dielectric constant κ 3% low and 37% (76 cases); Tauc gap 13% low and 23% (31 cases, and 1 with no value). Over amorphous materials of all sorts, they were 1% high and 2% for 50 bond lengths, and 1% high and 13% for 53 coordination numbers. No formation energy or thermal conductivity was compared. Those cases had ε∞ from VASP's finite field at one k-point, so the index and κ with our DFT code's ε∞ haven't been compared with measurements.", "properties": {"density": {"bar": "met", "least_change_taken_as_resolved": "12%"}, "Young's modulus": {"bar": "missed, with an error in a change of 21% (23% among films), against a bar of 11% and 64% for predicting no change", "least_change_taken_as_resolved": "26%"}, "refractive index": {"bar": "missed, with an error in a change of 4.1% among films, against a bar of 3.5% and 19% for predicting no change", "least_change_taken_as_resolved": "7%"}, "dielectric constant κ": {"bar": "missed, with an error in a change of 37% (45% among films), against a bar of 15% and 90% for predicting no change", "least_change_taken_as_resolved": "57%"}, "mean bond length": {"bar": "missed, with an error in a change of 2.7% among films, against a bar of 2% and 22% for predicting no change", "least_change_taken_as_resolved": "4%"}, "mean coordination number": {"bar": "missed, with an error in a change of 13% (15% among films), against a bar of 10% and 69% for predicting no change", "least_change_taken_as_resolved": "17%"}}}, "atoms_in_the_cell": {"Ge": 9, "In": 26, "O": 61, "Sn": 2}, "density_g_per_cm3": 6.483, "youngs_modulus_gpa": 115.012, "mean_coordination": 5.486, "mean_bond_length_angstrom": 2.082, "formation_energy_ev_per_atom": -1.793, "static_dielectric_constant": 15.548, "refractive_index": 2.111, "bulk_modulus_gpa": 105.828, "shear_modulus_gpa": 43.603, "electronic_dielectric_constant": 4.239, "hse06_gap_between_levels_at_gamma_ev": 2.42, "failures": [], "structure_from_the_learned_potential": {"cubic_cell_side_angstrom": 10.784, "positions_angstrom": {"Ge": [[6.036, 4.387, 1.465], [2.36, 1.935, 0.679], [0.456, 10.707, 3.19], [2.077, 2.923, 8.505], [3.241, 8.522, 0.368], [4.525, 8.941, 7.194], [7.229, 9.766, 6.464], [9.549, 9.972, 0.647], [3.126, 5.859, 7.856]], "In": [[5.56, 6.624, 9.691], [6.19, 8.841, 1.66], [3.378, 8.995, 3.816], [6.422, 6.247, 6.438], [4.544, 0.739, 8.81], [2.729, 5.054, 0.368], [1.586, 10.337, 9.07], [8.256, 8.434, 9.231], [7.034, 2.415, 5.975], [8.506, 6.128, 0.758], [4.042, 3.49, 5.837], [4.956, 1.502, 3.066], [10.716, 8.642, 6.387], [1.14, 5.578, 5.222], [9.125, 5.446, 7.716], [10.145, 3.45, 10.661], [0.774, 7.468, 2.51], [2.29, 0.292, 5.84], [9.481, 0.955, 8.522], [6.141, 3.523, 8.872], [8.122, 0.345, 3.537], [10.234, 2.657, 5.472], [1.656, 2.975, 3.24], [0.456, 6.947, 9.8], [8.724, 4.53, 3.393], [4.183, 5.949, 3.61]], "O": [[5.283, 2.353, 7.319], [10.628, 7.367, 4.755], [10.539, 9.448, 2.11], [5.002, 7.862, 3.133], [9.656, 8.182, 0.024], [1.042, 6.179, 0.926], [6.366, 0.236, 2.153], [6.452, 4.773, 10.56], [1.46, 2.065, 5.192], [8.337, 10.018, 7.892], [7.318, 6.801, 8.295], [2.428, 8.826, 1.892], [3.706, 0.292, 4.138], [7.014, 7.498, 0.153], [6.992, 0.311, 5.311], [10.506, 4.562, 6.514], [3.425, 2.398, 1.981], [8.346, 2.719, 4.329], [3.529, 9.776, 8.467], [2.698, 0.533, 10.537], [4.739, 9.41, 0.252], [5.484, 2.826, 4.554], [4.608, 5.034, 8.582], [8.499, 2.237, 9.939], [9.494, 6.614, 2.572], [2.796, 4.341, 4.316], [8.937, 4.145, 1.349], [0.022, 4.165, 3.889], [10.07, 7.485, 8.052], [3.888, 6.871, 0.164], [0.619, 10.391, 7.214], [2.066, 6.685, 6.734], [1.997, 5.602, 9.228], [2.577, 4.061, 7.239], [9.024, 0.751, 1.585], [8.681, 8.942, 5.649], [8.909, 1.94, 6.887], [6.942, 5.487, 2.468], [5.814, 1.745, 10.025], [7.308, 4.318, 7.273], [5.786, 10.199, 7.601], [7.839, 10.078, 10.713], [1.188, 1.136, 2.187], [8.017, 5.992, 5.043], [10.039, 0.614, 4.251], [10.482, 10.712, 10.069], [1.23, 3.346, 0.97], [2.318, 6.923, 3.821], [3.045, 3.097, 10.017], [4.745, 5.51, 5.605], [0.406, 2.601, 8.956], [1.322, 9.732, 4.359], [6.414, 2.713, 1.769], [2.656, 1.382, 7.826], [9.652, 5.376, 9.786], [7.869, 9.006, 2.955], [3.343, 9.199, 5.944], [4.354, 4.83, 1.797], [4.428, 7.333, 7.961], [6.088, 8.36, 6.11], [1.825, 8.533, 10.066]], "Sn": [[8.665, 7.621, 4.121], [7.296, 1.271, 0.53]]}}, "structure_relaxed_by_dft": {"cubic_cell_side_angstrom": 10.751, "positions_angstrom": {"Ge": [[6.023, 4.369, 1.482], [2.346, 1.906, 0.67], [0.465, 10.664, 3.185], [2.058, 2.944, 8.471], [3.236, 8.5, 0.361], [4.517, 8.911, 7.165], [7.221, 9.739, 6.449], [9.518, 9.935, 0.652], [3.112, 5.859, 7.82]], "In": [[5.536, 6.61, 9.682], [6.187, 8.824, 1.653], [3.382, 8.963, 3.802], [6.382, 6.218, 6.432], [4.528, 0.743, 8.782], [2.712, 5.025, 0.38], [1.568, 10.291, 9.042], [8.227, 8.417, 9.19], [7.012, 2.421, 5.963], [8.488, 6.119, 0.737], [4.001, 3.446, 5.816], [4.947, 1.503, 3.06], [0.006, 8.581, 6.36], [1.149, 5.555, 5.2], [9.1, 5.438, 7.658], [10.087, 3.438, 10.631], [0.774, 7.44, 2.509], [2.297, 0.29, 5.841], [9.479, 0.962, 8.479], [6.124, 3.517, 8.86], [8.096, 0.384, 3.53], [10.216, 2.638, 5.439], [1.657, 2.966, 3.215], [0.45, 6.911, 9.757], [8.698, 4.522, 3.388], [4.202, 5.924, 3.607]], "O": [[5.264, 2.338, 7.305], [10.608, 7.33, 4.718], [10.512, 9.406, 2.109], [5.012, 7.839, 3.12], [9.627, 8.147, 0.021], [1.023, 6.147, 0.93], [6.336, 0.223, 2.138], [6.449, 4.771, 10.548], [1.487, 2.068, 5.172], [8.328, 10.01, 7.877], [7.279, 6.785, 8.28], [2.426, 8.822, 1.885], [3.693, 0.302, 4.134], [6.992, 7.478, 0.17], [6.961, 0.321, 5.301], [10.491, 4.536, 6.487], [3.424, 2.386, 1.958], [8.312, 2.693, 4.295], [3.491, 9.769, 8.397], [2.708, 0.505, 10.496], [4.749, 9.367, 0.199], [5.469, 2.847, 4.536], [4.594, 5.015, 8.57], [8.455, 2.232, 9.89], [9.442, 6.586, 2.564], [2.795, 4.331, 4.287], [8.869, 4.132, 1.345], [0.023, 4.147, 3.857], [10.028, 7.465, 8.016], [3.865, 6.838, 0.183], [0.608, 10.367, 7.187], [1.997, 6.708, 6.742], [1.984, 5.562, 9.201], [2.559, 4.084, 7.198], [9.009, 0.763, 1.576], [8.683, 8.92, 5.645], [8.887, 1.946, 6.854], [6.875, 5.467, 2.538], [5.776, 1.75, 10.015], [7.28, 4.305, 7.25], [5.788, 10.151, 7.612], [7.807, 10.047, 10.68], [1.204, 1.112, 2.165], [8.011, 5.98, 5.073], [10.023, 0.621, 4.244], [10.457, 10.68, 10.047], [1.203, 3.321, 0.954], [2.339, 6.906, 3.807], [3.04, 3.079, 9.98], [4.674, 5.505, 5.639], [0.392, 2.59, 8.93], [1.32, 9.685, 4.362], [6.404, 2.693, 1.775], [2.648, 1.411, 7.78], [9.615, 5.351, 9.738], [7.865, 9.0, 2.949], [3.333, 9.147, 5.91], [4.335, 4.807, 1.793], [4.391, 7.317, 7.962], [6.068, 8.329, 6.083], [1.821, 8.487, 10.021]], "Sn": [[8.641, 7.607, 4.119], [7.272, 1.265, 0.522]]}}, "run_times": ["r²SCAN response to a field in our DFT code, 4 runs (98 to 101 atoms): 27 to 31 s each on one H100."]}